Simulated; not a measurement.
{"formula": "GdMnO3", "space_group": "Pnma", "property": "the elastic constants, and the bulk, shear and Young's moduli, in a hybrid", "method": {"name": "small strains in a hybrid, starting from the crystal as relaxed in r²SCAN0", "program": "dft", "run_in": "r²SCAN0", "as_run": ["The DFT code strained the relaxed crystal in r²SCAN0. Its stresses aren't corrected for its coarse k-mesh, since we make no such correction for a magnetic insulator."], "in_general": "The crystal is strained slightly along each independent direction, in the hybrid that relaxed it and its own magnetic order. Each cell's atoms are relaxed on a coarse k-mesh, and r²SCAN's change of stress on a fine one corrects for that, except in a magnetic or correlated insulator, or where a strain nearly closes r²SCAN's gap. The moduli are Hill's means at 0 K. The DFT code relaxes the crystal and each strained cell's atoms, and gives the stresses. Our own scripts combine them and fit the constants."}, "notes": ["The DFT code strained the relaxed crystal in r²SCAN0. Its stresses aren't corrected for its coarse k-mesh, since we make no such correction for a magnetic insulator."], "values": {"bulk_modulus_in_GPa": 177, "shear_modulus_in_GPa": 86, "Young's_modulus_in_GPa": 221}, "structure": {"cell": {"a": 5.852, "b": 7.394, "c": 5.309}, "sites": [["Gd", "4c", 0.0809, 0.25, 0.4838], ["Mn", "4a", 0, 0, 0], ["O", "4c", 0.4684, 0.25, 0.6033], ["O", "8d", 0.1734, 0.5502, 0.7074]], "relaxed_in": "r²SCAN0", "starting_structure": "a measured one from the Crystallography Open Database"}, "notes_on_the_results": {"notes": ["Elastic constants in GPa (atoms relaxed under strains of about 1%, x along a and y in the plane of a and b): C₁₁ = 221, C₁₂ = 148, C₁₃ = 112, C₂₂ = 332, C₂₃ = 137, C₃₃ = 282, C₄₄ = 101, C₅₅ = 85.2, C₆₆ = 106.", "A polycrystal, by Hill's mean: bulk modulus 177 GPa, shear modulus 85.5 GPa, Young's modulus 221 GPa, Poisson's ratio 0.29."]}, "run_times": {"this_calculation": ["r²SCAN0 relaxation in a fixed cell for the elastic constants, 7 runs (20 atoms, 32 k-points, spin-polarised): from 66 s (2 steps) to 3.8 min (5 steps) on 16 vCPUs, summing to 16 min."]}}